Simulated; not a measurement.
{"formula": "LaSn2", "space_group": "Cmmm", "property": "electron–phonon coupling and superconductivity", "method": {"name": "Harmonic phonons and their coupling to the electrons by linear response in r²SCAN, without spin–orbit coupling, and then the isotropic Eliashberg equations, with an assumed μ* of 0.13, the conventional value (arXiv:cond-mat/9604124), which we take at the phonons' root mean square energy", "program": "dft", "known_error": "In our tests on 39 superconductors it gave 0.3 to 5.5 times the measured transition temperature, and typically 1.3 times, on 20 its λ was typically 1.5 times the value inferred from experiment, and a few metals that hardly superconduct, or don't, got transitions of up to 12 K."}, "notes": ["The mesh of phonons stands for a supercell 14 Å wide. The electrons' smearing of 0.4 eV, with which the phonons were calculated, can hide a weak charge-density wave. For the sums over the Fermi surface, the phonons and their coupling were interpolated onto a much denser mesh.", "Our own script gets the gap at 0 K, which is Δ and not 2Δ, from the isotropic transition by Mitrović's fit, the coherence length from that gap, and the penetration depth from λ and the plasma energy, as means over directions for a crystal without defects."], "caution": "Some of these results are doubtful; see the notes after them.", "values": {"electron_phonon_coupling_lambda": 0.53, "lambda_by_the_element_that_moves": {"La": 0.15, "Sn": 0.39}, "three_lowest_branches_share_of_lambda_percent": 34, "most_strongly_coupled_share_of_the_zone_that_gives_half_of_lambda_percent": 41, "superconducting_temperature_K": 0.84, "superconducting_temperature_at_other_mu_star_K": {"0.10": 1.4, "0.16": 0.47}, "superconducting_temperature_anisotropic_K": 0.89, "superconducting_temperature_by_mcmillans_formula_K": 0.97, "superconducting_temperature_by_allen_and_dynes_formula_K": 1.0, "superconducting_gap_meV": 0.13, "london_penetration_depth_nm": 59, "coherence_length_nm": 680, "sommerfeld_coefficient_with_phonon_enhancement_mJ_per_K2_per_mol_of_formula_units": 5.2, "states_of_both_spins_at_fermi_level_per_eV_per_atom": 0.48, "plasma_energy_eV": 4.2, "root_mean_square_fermi_speed_1e6_m_per_s": 0.64, "coupling_weighted_logarithmic_mean_phonon_energy_meV": 8.4, "coupling_weighted_root_mean_square_phonon_energy_meV": 10, "lambda_times_mean_square_phonon_energy_meV2": 58, "phonon_energy_below_which_half_of_lambda_lies_meV": 8.7, "highest_phonon_energy_meV": 20}, "structure": {"cell": {"a": 4.518, "b": 16.908, "c": 4.665}, "sites": [["La", "4i", 0, 0.3575, 0], ["Sn", "2a", 0, 0, 0], ["Sn", "2c", 0.5, 0, 0.5], ["Sn", "4j", 0, 0.1919, 0.5]], "relaxed_in": "r²SCAN", "starting_structure": "a calculated one from the Materials Project"}, "ground_state": {"method": "r²SCAN", "program": "dft", "energy_above_hull_meV_per_atom": 15, "magnetic_order": "none"}, "notes_on_the_results": {"notes": ["The anisotropic transition temperature is from equations that let the gap vary over the Fermi surface, and follow the density of states away from the Fermi level. At a quarter of that temperature, the middle 90% of the states at the Fermi level have gaps of 0.109 to 0.158 meV, a spread of 37% of their mean. With a transition under 1 K, that spread is unsure, and isn't among the values.", "With an eighth of the points on the mesh for the Fermi surface, λ comes out 1% lower, and the transition within 0.1 K. The full mesh's density of states is within 3% of the converged one. The phonons' own mesh wasn't refined. The phonons were calculated directly at none of the wavevectors that would double the primitive cell, so an instability there could be missed."]}, "run_times": {"this_property": ["r²SCAN single point, 2 runs (6 atoms): 5 s (75 k-points) and 15 s (540 k-points) on 4 vCPUs (AMD EPYC).", "r²SCAN relaxation (6 atoms, 216 k-points, 2 steps): 16 s on 4 vCPUs (AMD EPYC).", "r²SCAN DFPT electron–phonon coupling with its ground state, Boltzmann resistivity and Eliashberg equations (6 atoms, 120 k-points, 15-point q-mesh, 3,240-point fine k- and q-mesh): 19 min on 60 vCPUs (Intel Xeon).", "Together these used 19 vCPU-hours."]}}